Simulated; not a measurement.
{"formula": "TbTc2", "space_group": "P6_3/mmc", "property": "optical response and colour of a metal", "method": {"name": "r²SCAN", "program": "our DFT code", "known_error": "In our tests on 21 metals, its reflectance near 633 nm missed the measured one by 4 percentage points in the median, but by 19 to 28 in copper, TiN and AuAl₂, and in an earlier test by 38 in VN."}, "notes": ["The spectrum is that of independent particles, without local fields or spin–orbit coupling. The free electrons' damping isn't calculated, but taken as 0.1 eV. The transitions between bands are smeared by 0.1 eV, and their lifetimes, which would smooth peaks and dips, are left out.", "A reflectance is a flat surface's at normal incidence, and the colour is that of its mirror reflection in daylight. They and ε are means over polarisations. The film is free-standing and has that mean ε, and the sunlight is AM1.5G. The sphere is far smaller than the wavelength, and a value for a range is a mean over photon energy.", "The 4f electrons of Tb are held in the core, so every transition from or to them is missing.", "The lowest plasmon is taken as the first energy at which ε₁ rises through zero with an ε₂ under 2, or under 5 if that zero is sharp. The strongest peak of energy loss can lie far higher. Over 8 eV ε₁ often grazes zero, so the plasmon can be many eV wide, and another zero could have counted. Its energy hasn't been tested against measurement.", "The remaining notes are on the crystal's structure and ground state.", "Tb is calculated as trivalent, with its 4f electrons held in the core, so their moment and levels are left out. Its PAW file is pslibrary's, regenerated with an added f projector that was set by agreement with VASP."], "values": {"unscreened_plasma_energy_of_free_electrons_eV": 3.92, "least_unscreened_plasma_energy_over_polarisations_eV": 3.77, "polarisation_of_plasmon_and_onset": "none, as they are those of the mean ε", "lowest_plasmon_eV": 10.25, "interband_onset_eV": null, "reflectance_percent": {"450 nm": 62, "550 nm": 63, "633 nm": 64, "650 nm": 65}, "permittivity_at_633_nm": {"ε1": -7.4, "ε2": 30}, "interband_ε2": {"0.5 eV": 111, "0.75 eV": 91, "1 eV": 66, "1.25 eV": 51, "1.5 eV": 42, "2 eV": 30, "3 eV": 18, "5 eV": 7.8}, "plasmonic_quality_−ε1/ε2_at_633_nm": 0.24, "colour_CIELAB": {"L*": 84, "a*": 0, "b*": 2, "C*": 2}, "sunlight_absorbed_by_an_opaque_piece_percent": 32, "daylight_through_a_10_nm_film_percent": 15, "width_of_hyperbolic_range_eV": 0.0, "absorption_of_a_small_sphere_in_water_um2_per_um3": {"400 to 700 nm": 11, "700 to 1350 nm": 3.1}, "mean_interband_ε2_from_800_to_2500_nm": 69}, "structure": {"cell": {"a": 5.362, "c": 8.831}, "sites": [["Tb", "4f", "1/3", "2/3", 0.0625], ["Tc", "2a", 0, 0, 0], ["Tc", "6h", 0.829, 0.658, 0.25]], "relaxed_in": "r²SCAN", "starting_structure": "a calculated one from the Materials Project"}, "ground_state": {"method": "r²SCAN", "program": "our DFT code", "energy_above_hull_meV_per_atom": 0, "magnetic_order_without_4f_moments": "none"}, "notes_on_the_results": {"notes": ["The free electrons' plasma energy is 3.92 eV (4.0 across c and 3.8 along c). With the transitions between bands, the lowest plasmon lies at 10.25 eV, where the mean ε₁ rises through zero and ε₂, with the free electrons' part, is 1.1.", "The mean ε₂ of the transitions between bands is already over 1 at 0.3 eV, the lowest energy that is looked at, so no onset is given. A clear window, in which it stays under 1 just above the plasmon, is looked for only where the plasmon lies under 5 eV.", "At 633 nm, depending on the polarisation, it reflects 66% across c and 61% along c, a contrast of 5 points.", "The absorption of a small sphere of it in water has no strong, clear peak between 0.5 and 5 eV, but rises to 62 μm² per μm³ by 5 eV. The sphere's plasmon needs ε₁ near −3.5 and a small ε₂.", "From 0.60 eV to 0.72 eV, ε₁ is negative for one polarisation and positive for another. But to count as hyperbolic it has to be larger in size than ε₂ in both, and no such range is 0.05 eV wide. Within that stretch it comes nearest at 0.64 eV, where ε is −20 + 107i across c and 4.7 + 104i along c."]}, "run_times": {"this_property": ["Our DFT code, r²SCAN single point with independent-particle optics (12 atoms, 320 k-points, 125 empty bands): 55 min on 4 vCPUs (AMD EPYC)."]}}